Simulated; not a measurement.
{"formula": "Ba6Au2AsI3", "space_group": "C2/m", "property": "Bader charges", "method": {"name": "r²SCAN+rVV10, with Bader's analysis of the density", "program": "our DFT code", "known_error": "In our tests on over 100 crystals, our DFT code's and VASP's mean charges of an element differed by 0.01 e in the median, and by about 0.3 e at most, in perchlorates, where our DFT code's match a calculation with all the electrons."}, "notes": ["A Bader charge is not an oxidation state: in a salt it's usually smaller, and in an alloy it also counts how the atoms share the space.", "Our own script averages the atoms' charges, and gives any maximum of the density on a bond between two like atoms of a non-metal or metalloid to those atoms.", "The values leave out spin–orbit coupling.", "The remaining notes are on the crystal's structure and ground state.", "With spin–orbit coupling a gap in r²SCAN+rVV10 is usually too narrow, so it needn't be nearer the real one than the gap without.", "r²SCAN+rVV10 can choose the wrong magnetic order, or give one to a crystal that really has none."], "caution": "Some of these results are doubtful; see the notes after them.", "values": {"mean_charges_e": null}, "structure": {"cell": {"a": 8.156, "b": 14.363, "c": 8.824, "beta": 107.19}, "sites": [["Ba", "4i", 0.2528, 0, 0.7837], ["Ba", "8j", 0.2401, 0.163, 0.2069], ["Au", "4g", 0, 0.3345, 0], ["As", "2a", 0, 0, 0], ["I", "2d", 0, 0.5, 0.5], ["I", "4h", 0, 0.1678, 0.5]], "relaxed_in": "r²SCAN+rVV10", "starting_structure": "a calculated one from the Alexandria database"}, "ground_state": {"method": "r²SCAN+rVV10", "program": "our DFT code", "energy_above_hull_meV_per_atom": 43, "magnetic_order": "antiferromagnetic"}, "notes_on_the_results": {"notes": ["A run for this analysis departs from the ground state's: a moment differs by 0.20 μB. So one of the two isn't converged, or they are in different states. For that reason its figures, which follow, don't count as the crystal's values.", "Bader charges, in e, as each element's mean: Ba +1.30, Au −1.66, As −1.89 and I −0.86.", "The atoms' regions have mean volumes, in Å³, of: Ba 31.0, Au 48.8, As 46.6 and I 54.6.", "The remaining notes are on the crystal's structure and ground state.", "In r²SCAN+rVV10, a gap as narrow as this crystal's is often half the real one, or less."]}, "run_times": {"this_property": ["Our DFT code, r²SCAN+rVV10 single point with Bader charges (24 atoms, 96 k-points, spin-polarised): 12 min on 32 vCPUs (Intel Xeon)."]}}